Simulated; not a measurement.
{"formula": "MoMnIrGe", "space_group": "F-43m", "property": "orbital make-up of the electronic states", "method": {"name": "r²SCAN, with Löwdin's projections of the states", "program": "our DFT code", "known_error": "In our tests on 61 crystals, our DFT code and VASP agreed within 0.05 eV on a centre and 1 point on a share nine times in ten, but another choice of orbitals often changes a share by 10 to 60% of itself, and typically moves a centre by 0.1 eV, or by 0.3 for an early metal's d and 0.7 for a metal's p."}, "notes": ["Our DFT code projects the states on free atoms' orbitals, made orthogonal by Löwdin's method, and our own script averages over energy, so counts and shares are approximate.", "A shell's centre is the mean energy of the middle 80% of its filled states, over all its element's atoms, and its marks are the means around their 10% and 90% points. Its count includes its share of the bonds, so a formally empty shell has one too.", "Energies are from the Fermi level, and states are counted down to −12 eV, or −17 for Mo 4d, Ge 4s and Ge 4p. A shell may have gaps between its marks, so its centre is a mean and needn't be a level. Weight in a distant band can pull a mark far out, and the centre too.", "Densities of states are of both spins, and are converged to about 5%, except beside narrow peaks and in dips. Those at the Fermi level are averaged over about 0.1 eV, so beside a steep edge they take in its tail.", "The rest of the states lies in shells that aren't named, such as most elements' outer s, or in no orbital, as between the atoms. Most metals' empty p shells aren't projected on, so their neighbours' counts and shares take in part of that weight.", "These states are calculated without spin–orbit coupling, which would split Ir 5d.", "The remaining notes are on the crystal's structure and ground state.", "r²SCAN can give a metal moments that are too large, or that the real one lacks, and can choose the wrong order."], "structure": {"cell": {"a": 6.08}, "sites": [["Mo", "4a", 0, 0, 0], ["Mn", "4c", 0.25, 0.25, 0.25], ["Ir", "4b", 0.5, 0.5, 0.5], ["Ge", "4d", 0.75, 0.75, 0.75]], "relaxed_in": "r²SCAN", "starting_structure": "a calculated one from the Alexandria database"}, "values": {"filled_shells": {"Mo 4d": {"electrons_per_atom": 5.6, "centre_eV": -2.71, "lower_mark_eV": -6.2, "upper_mark_eV": -0.8}, "Mn 3d": {"electrons_per_atom": 5.6, "centre_eV": -2.91, "lower_mark_eV": -5.0, "upper_mark_eV": -1.3}, "Ir 5d": {"electrons_per_atom": 8.1, "centre_eV": -3.62, "lower_mark_eV": -5.8, "upper_mark_eV": -1.3}, "Ge 4s": {"electrons_per_atom": 1.3, "centre_eV": -10.24, "lower_mark_eV": -11.4, "upper_mark_eV": -4.2}, "Ge 4p": {"electrons_per_atom": 2.9, "centre_eV": -4.93, "lower_mark_eV": -7.1, "upper_mark_eV": -1.8}}, "states_at_the_fermi_level_per_eV_per_atom": 0.32, "mean_states_per_eV_per_atom_in_ranges_from_the_fermi_level": {"−1.5 to 0 eV": 0.63, "−0.3 to 0 eV": 0.22, "0 to 0.3 eV": 0.39, "0 to 1.5 eV": 0.6}, "shares_at_the_fermi_level_percent": {"Mo 4d": 54, "Ir 5d": 24, "Mn 3d": 10, "Ge 4p": 7, "Ge 4s": 1, "the rest": 5}, "states_at_the_fermi_level_per_eV_per_atom_of_its_element": {"Mo 4d": 0.69, "Mn 3d": 0.12, "Ir 5d": 0.3, "Ge 4s": 0.018, "Ge 4p": 0.091}}, "ground_state": {"method": "r²SCAN", "program": "our DFT code", "energy_above_hull_meV_per_atom": 97, "magnetic_order": "ferrimagnetic"}, "notes_on_the_results": {"notes": ["Within 1.5 eV of the Fermi level the density of states, per eV and atom and averaged over about 0.1 eV, is highest (1.48) at the lower end of that range. Within 1.5 eV of the Fermi level it is lowest (0.16) at −0.25 eV."]}, "run_times": {"this_property": ["Our DFT code, r²SCAN single point with density of states (4 atoms, 10×10×10 k-mesh, 19×19×19 k-mesh for the density of states, spin-polarised): 36 s on 4 vCPUs (AMD EPYC)."]}}